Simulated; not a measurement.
{"material": "amorphous Si₅₁Li₃₄Ge₁₅ oxide", "nominal_atomic_percent": {"Ge": 6.02, "Li": 13.65, "O": 59.84, "Si": 20.48}, "how_its_cells_were_made": "The learned potential PET-MAD-S 1.6 cooled 6 melts of about 102 atoms (starting temperature 4000 to 4400 K) at 110 to 120 K/ps, with its pressure corrected to DFT's, to 45% of their starting temperature, and then to 300 K in a few ps. VASP, in r²SCAN+rVV10 without spin, then relaxed each glass's atoms and volume at 0 K. Springs kept the hot anions from pairing. So fast a quench leaves more disorder than a real glass has, and the composition may really crystallise or unmix.", "cell": "Number 1 of 6. One cell's values scatter about the glass's.", "atoms_in_the_cell": {"Ge": 6, "Li": 14, "O": 61, "Si": 21}, "structure": {"method": "A learned potential's quench, last relaxed in r²SCAN+rVV10 by our DFT code.", "cubic_cell_side_angstrom": 10.928, "positions_angstrom": {"Ge": [[4.23, 8.89, 3.25], [1.58, 4.5, 0.63], [3.82, 4.52, 4.63], [7.1, 2.28, 7.39], [9.4, 0.28, 8.37], [10.82, 10.2, 6.32]], "Li": [[10.74, 5.14, 3.05], [1.3, 0.26, 1.92], [8.01, 7.07, 0.51], [1.2, 8.02, 8.77], [10.91, 6.97, 0.47], [7.73, 4.16, 1.16], [2.1, 5.2, 7.23], [5.54, 6.28, 2.55], [7.53, 10.05, 6.64], [7.62, 4.95, 8.6], [5.22, 8.01, 0.33], [8.55, 2.11, 10.66], [2.92, 6.32, 2.09], [9.14, 7.48, 9.01]], "O": [[4.61, 5.02, 9.38], [9.88, 9.4, 1.26], [1.29, 10.88, 5.51], [2.93, 5.74, 0.31], [0.02, 10.09, 8.03], [0.93, 5.76, 1.76], [1.41, 3.42, 7.68], [4.32, 7.94, 4.7], [5.4, 9.46, 8.56], [6.92, 8.4, 10.57], [10.4, 3.54, 6.05], [8.99, 4.53, 4.08], [2.34, 3.33, 1.77], [7.95, 1.43, 8.6], [5.67, 9.86, 3.24], [6.21, 1.35, 4.02], [5.27, 2.52, 10.38], [4.28, 7.82, 1.93], [9.24, 0.08, 6.44], [8.23, 3.97, 10.25], [2.71, 9.52, 9.12], [9.17, 9.65, 3.78], [8.14, 6.46, 7.58], [1.95, 1.12, 9.0], [2.2, 3.78, 4.47], [7.82, 3.27, 6.16], [0.1, 3.15, 3.01], [10.88, 3.99, 0.01], [7.09, 6.04, 4.98], [10.39, 1.82, 8.16], [4.82, 3.22, 5.27], [2.16, 6.23, 8.72], [1.19, 10.5, 0.14], [8.69, 2.68, 1.64], [4.2, 7.49, 9.73], [6.35, 0.08, 10.35], [3.47, 8.14, 7.17], [10.05, 4.49, 8.49], [3.58, 5.71, 5.98], [4.23, 5.29, 3.21], [3.85, 0.71, 5.17], [3.71, 0.33, 10.79], [5.73, 7.15, 6.79], [10.62, 8.58, 5.61], [9.12, 1.99, 4.24], [5.4, 1.09, 1.63], [3.82, 2.75, 8.19], [8.02, 9.77, 8.5], [1.99, 1.35, 3.39], [7.43, 5.87, 2.28], [7.92, 8.35, 5.71], [5.99, 1.19, 6.59], [7.75, 0.04, 2.14], [9.44, 6.24, 10.48], [2.77, 9.89, 3.46], [6.28, 3.6, 8.18], [9.68, 0.09, 10.16], [2.35, 3.51, 10.17], [10.84, 8.4, 10.05], [10.31, 0.69, 2.39], [9.29, 7.02, 3.87]], "Si": [[6.76, 9.62, 9.54], [4.27, 7.21, 6.11], [9.66, 4.69, 10.11], [4.95, 3.48, 9.1], [9.08, 3.3, 5.17], [5.19, 1.0, 0.03], [9.23, 10.38, 2.37], [10.6, 9.8, 10.73], [9.26, 8.38, 4.75], [10.7, 3.28, 7.64], [1.7, 2.95, 3.18], [5.18, 1.65, 5.24], [9.7, 2.2, 2.73], [2.32, 2.69, 8.82], [3.37, 6.04, 9.73], [7.28, 6.93, 6.36], [2.38, 10.86, 9.97], [2.49, 0.23, 4.47], [8.1, 5.86, 3.73], [6.28, 0.35, 2.75], [4.01, 8.66, 8.61]]}}, "density": {"method": "The volume that VASP's r²SCAN+rVV10 gave after the learned potential's quench.", "known_error": "It was 4% from the measured density (root mean square) in 45 oxide glasses and dense films.", "g_per_cm3": 2.67}, "thermal_conductivity": {"method": "Calculated by the harmonic theory of Allen and Feldman, in r²SCAN+rVV10 without spin, by our plane-wave PAW DFT code. That relaxed the cell's atoms again at its volume, to 0.003 eV/Å, and found its force constants by perturbation theory, at 500 eV and Γ. They were interpolated to 4×4×4 wavevectors, with the long-ranged forces of the Born charges. A mode's diffusivity sums its couplings to the others by the heat flux, and we gave that sum's delta function a Gaussian's standard deviation of 1.4 meV, which is four spacings of the lower half of the modes. The modes have Bose–Einstein statistics, and the structure is frozen at every temperature. Anharmonicity, the long free paths of sound waves, any electrons' heat and a film's interfaces are left out.", "known_error": "It usually reads low, and it failed its check on films. For about 55 bulk oxide glasses at room temperature, it gave a median 0.8 of the measured value, and 0.65 to 1.1 for eight in ten. About a quarter of those were measured as diffusivities, which we multiplied by our own heat capacities. For 19 oxide and nitride films the median was 0.8 too, but that range was 0.5 to 1.6, and it predicted the changes between one laboratory's films no better than assuming none. In–Zn and In–Ga–Zn oxides read 0.45 to 0.75, and no oxide of Hf or Zr could be checked. Other temperatures are nearly unchecked, and the cold values can be much lower still, as Si₃N₄'s was at 100 K.", "at_300_k_w_per_m_k": 0.919, "along_x_y_and_z_at_300_k_w_per_m_k": [0.924, 0.989, 0.845], "by_temperature_w_per_m_k": {"100 K": 0.463, "150 K": 0.647, "200 K": 0.771, "250 K": 0.857, "300 K": 0.919, "400 K": 1.0, "500 K": 1.05, "600 K": 1.08}}, "dielectric_response": {"method": "Perturbation theory in r²SCAN+rVV10 by our DFT code, on a shifted 2×2×2 mesh, with the ions' part from the harmonic modes at Γ. One soft mode can dominate that part in a cell.", "known_error": "These weren't themselves checked against measurements. In 356 oxide cells both constants were a median 2% above those of a method in VASP, whose static constant erred by about 25% against measured oxides. That one was 1.6 to 1.8 times too high for five of nine films with much La or Zr, and only 0.4 to 0.6 of the four highest measured constants, those of Nb₂O₅, SrTa₂O₆, LaLuO₃ and a bismuth borate.", "electronic_dielectric_constant": 2.43, "static_dielectric_constant": 5.98, "mean_born_charges_e": {"Ge": 3.27, "Li": 1.06, "O": -1.66, "Si": 3.19}}, "run_times": ["r²SCAN+rVV10 relaxation, perturbation theory with a field and Allen–Feldman sums in our DFT code (102 atoms): 480 s on 16 vCPUs (AMD EPYC)."]}